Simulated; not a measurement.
{"molecule": "FeCpEt(CO)", "what": "The cross section and rate for the ionisation of carbonyl(cyclopentadienyl)(ethyl)iron by electrons, with its polarisability, in the gas", "formula": "C8H10FeO", "ligands": {"Cp": "cyclopentadienyl", "Et": "ethyl", "CO": "carbonyl"}, "about": "Each species is calculated as one molecule in vacuum, in its lowest form found. Molecules are chosen to fill series, and some have never been made.", "note": "FeCpEt(CO) has 1 further Fe–C contact at a bonding distance (2.14 Å) and 1 further Fe–H contact at a bonding distance (1.66 Å).", "series": ["The ions of FeCp(CO)X, in the gas"], "method": {"structure": "The lowest form found of the neutral, a singlet, from starts that the learned potential OrbMol-v2 proposed. It was relaxed in ωB97X-D3(BJ), in PySCF.", "cross_section": "The binary-encounter-Bethe (BEB) model of Kim and Rudd (Phys. Rev. A 50, 3954), a formula with no fitted constant, on the binding and kinetic energies of Hartree–Fock orbitals from PySCF 2.15.1. Those are in def2-TZVP. The level with the largest share (72%) of the orbital that ωB97X-D3(BJ)'s ion lacks is moved to ωB97M-V's vertical ionisation energy, as is any that lies above that, and the others keep Hartree–Fock's energies, which are often too deep. The rates depend strongly on those levels, so they're rougher than the peak. It's the total over all the ions that a collision gives, but leaves out excitation followed by autoionisation. Orbitals of like energies are listed together. Atoms beyond Ne have that basis uncontracted, and SBKJC core potentials, after Huo and Kim (Chem. Phys. Lett. 319, 576). Ionisation from those cores is left out.", "on_G₀W₀'s_levels": "The same sum, on ωB97X-D3(BJ)'s orbitals in that basis, with their binding energies from PySCF's G₀W₀ (density-fitted, by analytic continuation), and with no level moved. Each estimates a band of the photoelectron spectrum, without spin–orbit coupling, though beyond about 20 eV a real band often breaks up into satellites. Levels that DFT puts deeper than 40 eV only keep DFT's energies, and are marked so. A level's make-up is Löwdin's, in the free atoms' orbitals.", "dipole_and_polarisability": "ωB97M-V without its VV10 term, in PySCF, with all electrons in x2c-TZVPPall and diffuse functions. The polarisability is the electronic part alone, from the dipole in small static fields."}, "checks_against_measurements": ["On 1 measured peak cross section of a transition metal's compound, BEB on Hartree–Fock's levels is off by 0.30 Å² (2.0%), but that is too few to judge. BEB on G₀W₀'s levels is off by 9.7%.", "The rates, and the cross sections away from the peak, aren't checked.", "On 23 measured first photoelectron bands of transition metals' compounds (mostly closed shells), G₀W₀ is off by a mean of 0.25 eV (2.6%) and at most 0.7 eV, which passes the limit of 5% that was set beforehand. Their deeper levels aren't checked.", "On 16 measured polarisabilities (of hydrides, halides, three metallocenes and OsO4), ωB97M-V is off by a mean of 0.31 Å³ (3.6%), which passes the limit of 6% that was set beforehand, as do its trends. It had no case like this one, so this counts as unchecked."], "doubts": ["Some of these results are doubtful; see the notes after them."], "vertical_ionisation_energy_eV": {"ωB97M-V": 6.88, "PBE0-D3(BJ)": 6.77, "r²SCAN-D4": 6.9, "B2GP-PLYP-D3(BJ)": 7.25}, "Hartree–Fock_orbitals_[binding_eV,kinetic_eV,electrons]": [[8.8, 43.3, 2], [9.3, 43.3, 4], [11.9, 129.9, 2], [12.2, 142.3, 2, "moved to the ionisation energy"], [13.0, 96.6, 2], [13.4, 81.6, 2], [14.4, 65.6, 2], [14.5, 37.0, 2], [14.5, 41.2, 2], [14.9, 51.2, 2], [15.2, 37.6, 2], [15.5, 37.6, 2], [15.8, 42.0, 2], [16.5, 31.9, 2], [17.4, 53.6, 4], [18.1, 46.6, 2], [19.6, 32.6, 2], [20.3, 36.9, 4], [22.0, 50.8, 4], [26.4, 41.7, 4], [27.7, 35.6, 2], [32.2, 38.6, 2], [40.9, 77.3, 2], [73.7, 103.8, 6], [114.1, 56.4, 2], [306.1, 435.9, 16], [562.1, 794.5, 2]], "BEB_cross_section_Å²": {"8 eV": 0.108, "10 eV": 0.664, "12 eV": 1.68, "15 eV": 3.28, "20 eV": 7.09, "30 eV": 13.6, "50 eV": 19.7, "70 eV": 21.5, "100 eV": 21.5, "200 eV": 18.0, "500 eV": 11.0, "1000 eV": 6.83}, "its_peak": {"eV": 84, "Å²": 21.7}, "BEB_rate_coefficient_for_Maxwellian_electrons_m³_per_s": {"kT = 2 eV": {"value": 8.8e-16, "with_the_methods'_highest_and_lowest_ionisation_energies": [8.1e-16, 9.1e-16]}, "kT = 3 eV": {"value": 5.3e-15, "with_the_methods'_highest_and_lowest_ionisation_energies": [5.1e-15, 5.4e-15]}, "kT = 5 eV": {"value": 2.9e-14, "with_the_methods'_highest_and_lowest_ionisation_energies": [2.8e-14, 2.9e-14]}, "kT = 10 eV": {"value": 1.4e-13, "with_the_methods'_highest_and_lowest_ionisation_energies": [1.4e-13, 1.4e-13]}}, "on_G₀W₀'s_levels": {"G₀W₀_levels_[binding_eV,kinetic_eV,electrons,make-up]": [[7.2, 146.9, 2, "75% Fe 3d"], [7.5, 100.7, 2, "45% Fe 3d, 40% C 2p"], [8.3, 102.0, 2, "49% Fe 3d, 43% C 2p"], [8.3, 135.9, 2, "68% Fe 3d, 23% C 2p"], [9.4, 69.7, 4, "66% C 2p, 29% Fe 3d"], [12.5, 32.3, 2, "52% C 2p, 42% H 1s"], [13.1, 37.1, 4, "75% C 2p"], [13.3, 37.0, 2, "77% C 2p"], [13.4, 41.9, 2, "58% C 2p, 21% H 1s"], [14.0, 35.9, 4, "70% C 2p, 24% H 1s"], [14.4, 47.2, 2, "48% C 2p"], [15.0, 46.7, 2, "45% O 2p, 40% C 2p"], [15.0, 53.4, 2, "62% O 2p, 32% C 2p"], [15.3, 34.7, 2, "56% C 2p"], [15.7, 38.7, 2, "50% C 2p"], [17.8, 28.9, 2, "54% C 2p, 28% H 1s"], [18.1, 46.3, 2, "36% C 2p, 24% C 2s"], [18.2, 37.8, 2, "47% C 2p, 25% C 2s"], [18.3, 56.8, 2, "28% O 2p, 25% C 2s"], [19.8, 35.0, 2, "37% C 2s, 35% H 1s"], [22.7, 42.8, 4, "55% C 2s, 30% C 2p"], [24.2, 36.7, 2, "60% C 2s, 27% H 1s"], [27.2, 39.3, 2, "62% C 2s, 25% C 2p"], [33.9, 78.3, 2, "58% O 2s"], [62.7, 103.4, 6, "99% Fe 3p", "DFT's"], [98.0, 56.1, 2, "95% Fe 3s", "DFT's"], [280.2, 435.5, 16, "99% C 1s", "DFT's"], [524.5, 793.7, 2, "100% O 1s", "DFT's"]], "BEB_cross_section_Å²": {"8 eV": 0.125, "10 eV": 0.9, "12 eV": 1.96, "15 eV": 4.1, "20 eV": 9.07, "30 eV": 16.7, "50 eV": 23.5, "70 eV": 25.3, "100 eV": 25.2, "200 eV": 20.8, "500 eV": 12.8, "1000 eV": 7.87}, "its_peak": {"eV": 82, "Å²": 25.5}, "BEB_rate_coefficient_for_Maxwellian_electrons_m³_per_s": {"kT = 2 eV": 1.1e-15, "kT = 3 eV": 6.7e-15, "kT = 5 eV": 3.6e-14, "kT = 10 eV": 1.7e-13}, "agreement": "Its first level, at 7.19 eV, is 4% above ωB97M-V's vertical ionisation energy. Its peak is 17% above that on Hartree–Fock's levels, and its rate at kT = 3 eV is 25% above theirs."}, "in_ωB97M-V": {"dipole_moment_D": 1.8, "mean_polarisability_Å³": 17.3}, "atoms_in_ωB97X-D3(BJ)_Å": "Fe 0.000 0.000 0.000; C 0.109 -1.468 1.470; C 0.755 -0.282 1.920; C 1.830 0.003 1.017; C 1.842 -0.994 0.013; C 0.761 -1.904 0.286; H -0.764 -1.935 1.923; H 0.478 0.307 2.794; H 2.507 0.855 1.077; H 2.533 -1.054 -0.827; H 0.496 -2.779 -0.306; C -1.083 1.830 0.270; C -1.835 0.551 0.394; H -0.924 2.386 1.204; H -1.421 2.508 -0.527; H 0.044 1.655 -0.118; H -2.634 0.395 -0.340; H -2.170 0.302 1.408; C -0.367 -0.223 -1.716; O -0.590 -0.441 -2.820", "notes_on_the_results": {"doubts": ["The methods disagree on the spin of FeCpEt(CO): the triplet is lower in PBE0-D3(BJ), by up to 0.03 eV. The relaxed FeCpEt(CO) is taken as the singlet in every method.", "In the reference determinant of B2GP-PLYP-D3(BJ), FeCpEt(CO)⁺ at the neutral's structure is a mixture of spins (⟨S²⟩ is 1.06, against 0.75 for a pure doublet), which makes B2GP-PLYP-D3(BJ) less sure."]}, "run_times": ["ωB97X-D3(BJ) relaxations of a neutral species, with its vibrations, and its single points in four functionals and with spin–orbit coupling, and its ions at that structure, its Hartree–Fock orbitals and its dipole in small fields, in PySCF (20 atoms): 1,672 s on 8 vCPUs (AMD EPYC).", "ωB97X-D3(BJ) single points of a neutral and its cation, with the neutral's Hartree–Fock orbitals and G0W0 levels, in PySCF (20 atoms): 451 s on 8 vCPUs (Intel Xeon)."]}